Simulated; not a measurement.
{"formula": "HgIn4As4Se", "space_group": "R3m", "property": "surface energy and work function", "of": {"face": "(1 0 -1 1)", "terminations": ["Se, with In at 0.18 Å beneath it as cut", "In, with As at 0.19 Å and Hg at 0.75 Å beneath it as cut"]}, "method": {"name": "r²SCAN+rVV10 on a slab", "program": "dft", "known_error": "In our r²SCAN tests, work functions were 0.2 eV too low on average and up to 0.7 (37 faces of 16 crystals), and five elements' mean surface energies within 21% of measurement; compounds' are untested."}, "notes": ["The surface stress is rough: in our test on one face of a metal, it went from 0.8 to 1.9 N/m with the mesh and the thickness.", "The cut breaks 6.6 In–As (2.63 Å) and 2.6 Hg–Se (2.72 Å) bonds per nm², for the two new faces together.", "The slab's two sides differ, so its energy and stress are their means, and any pair of numbers is in the order of the terminations.", "The slab is bare and stoichiometric. A learned potential (PET-OMat) chose its cut and starting positions, from which r²SCAN+rVV10 relaxed it, with its middle held. A reconstruction may have been missed, and no other thickness was tried.", "The values leave out spin–orbit coupling."], "caution": "Some of these results are doubtful; see the notes after them.", "values": {"mean_surface_energy_J_per_m2": 0.78, "work_function_eV": null, "mean_tensile_surface_stress_averaged_over_directions_N_per_m": 0.3, "outer_atoms_move_out_from_slab_middle_A": [{"Se": 0.22}, {"In": -0.51}]}, "structure": {"cell": {"a": 4.304, "c": 52.931}, "sites": [["Hg", "3a", 0, 0, 0], ["In", "3a", 0, 0, 0.1972], ["In", "3a", 0, 0, 0.3978], ["In", "3a", 0, 0, 0.5965], ["In", "3a", 0, 0, 0.7975], ["As", "3a", 0, 0, 0.0483], ["As", "3a", 0, 0, 0.2471], ["As", "3a", 0, 0, 0.4477], ["As", "3a", 0, 0, 0.8474], ["Se", "3a", 0, 0, 0.6458]], "relaxed_in": "r²SCAN+rVV10", "starting_structure": "a calculated one, made by putting other elements into a structure from the Materials Project or the Crystallography Open Database and relaxing it with the learned potential PET-OMat", "slab": {"atoms": 60, "thickness_A": 11.2, "surface_cell": {"a": 8.61, "b": 17.82, "gamma": 96.9}}}, "ground_state": {"method": "r²SCAN+rVV10", "program": "dft", "energy_above_hull_meV_per_atom": 10, "magnetic_order": "none"}, "notes_on_the_results": {"notes": ["The crystal has next to no gap, but the slab has one of 0.31 eV, and its Fermi level is taken at the middle of that. So its levels are unreliable, and aren't given as values.", "Relaxing forms new As–As bonds of 2.49 Å, and doubles the face's cell.", "It moves Hg atoms by up to 1.1 Å, so the values are of a face that has rearranged, and may no longer end as it was cut.", "Another cut of this face gives 0.78 J/m², as the mean of its two sides.", "Another cut of this face gives 0.77 J/m², as the mean of its two sides.", "The remaining notes are on the crystal's structure and ground state.", "The ground state's bands, in r²SCAN+rVV10, touch or overlap only slightly, and that functional can close a real gap."]}, "run_times": {"this_property": ["The learned potential PET-OMat, first guess at the structure, which DFT may not use (10 atoms): 6 s on 4 vCPUs (AMD EPYC).", "The learned potential PET-OMat, screening and relaxations of candidate slabs, 3 runs (at most 112 atoms): from 41 s (1 face) to 3.8 min (14 faces) on 16 vCPUs (Intel Xeon), summing to 5.6 min.", "r²SCAN+rVV10 relaxation in a fixed cell, 6 runs (cell with vacuum): from 2.6 min (20 atoms, 45 k-points, 13 steps) to 17 min (60 atoms, 15 k-points, 18 steps) on 16 vCPUs (AMD EPYC), summing to 51 min.", "r²SCAN+rVV10 single point, 9 runs: from 67 s (20 atoms, 104 k-points, cell with vacuum) to 5.0 min (60 atoms, 28 k-points, cell with vacuum) on 16 vCPUs (AMD EPYC), summing to 27 min.", "r²SCAN+rVV10 single point with band energies, 4 runs (bands at 17 k-points, cell with vacuum): from 4.8 min (50 atoms, 32 k-points) to 8.9 min (60 atoms, 28 k-points) on 16 vCPUs (AMD EPYC), summing to 28 min.", "Together these used 30 vCPU-hours.", "These runs were for 6 cuts of its faces together."]}}